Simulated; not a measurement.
{"formula": "CoP2O7", "space_group": "P2_1", "property": "a calculation that gave no result", "of": {"calculation": "magnetocrystalline anisotropy", "settings": {"functional": "r2SCAN", "self-consistent": false}}, "method": {"name": "magnetocrystalline anisotropy, for the crystal as relaxed in r²SCAN+U (U = 2.3 eV on Co)", "program": "dft"}, "notes": ["The remaining notes are on the crystal's structure and ground state.", "In our tests on oxides, the gap in r²SCAN with a U missed measured ones by 0.5 eV on average, and was about as often too wide as too narrow.", "r²SCAN+U can choose the wrong magnetic order, or give one to a crystal that really has none."], "caution": "The crystal's structure or ground state is in some doubt; see the notes after the results.", "structure": {"cell": {"a": 4.92, "b": 8.197, "c": 6.795, "beta": 105.22}, "sites": [["Co", "2a", 0.2171, 0, 0.2252], ["P", "2a", 0.25, 0.7365, 0.6111], ["P", "2a", 0.3701, 0.3145, 0.9999], ["O", "2a", 0.0117, 0.67, 0.6921], ["O", "2a", 0.1309, 0.4367, 0.9707], ["O", "2a", 0.139, 0.837, 0.4238], ["O", "2a", 0.282, 0.139, 0.0019], ["O", "2a", 0.43, 0.8578, 0.7802], ["O", "2a", 0.4394, 0.5947, 0.5845], ["O", "2a", 0.4676, 0.8396, 0.1605]], "relaxed_in": "r²SCAN+U (U = 2.3 eV on Co)", "starting_structure": "a calculated one from the Alexandria database"}, "ground_state": {"method": "r²SCAN+U", "program": "dft", "energy_above_hull_meV_per_atom": 130, "magnetic_order": "antiferromagnetic", "kind_of_order_is_decided_in_this_method": false}, "notes_on_the_results": {"notes": ["The anisotropy is not settled, since second variation comes out unstable, and self-consistent runs alone aren't made for an order of so low a symmetry. The finest k-mesh has 60 points, with a smearing of 0.05 eV. An unstable response may be the method's fault, or the calculated collinear order may be no minimum.", "The remaining notes are on the crystal's structure and ground state.", "Another structure of this formula, one from the Materials Project in space group P-1, lies 8 meV per atom below the crystal.", "Against the structure on which the magnetic orders were first compared, the lowest one's relaxation strains the crystal by up to 1.4% and shifts atoms by up to 0.07 Å."]}, "run_times": {"this_calculation": ["r²SCAN single point with force-theorem magnetic anisotropy, stopped by an error, 3 runs (20 atoms, 60 k-points, spin-polarised): 1.7 to 3.2 min each on 16 vCPUs (AMD EPYC), summing to 6.7 min.", "r²SCAN single point (20 atoms, 60 k-points, spin-polarised): 53 s on 16 vCPUs (AMD EPYC).", "pymatgen, Ewald sums of magnetic dipoles: 2 s on 4 vCPUs (Intel Xeon).", "Together these used 2.0 vCPU-hours."]}}